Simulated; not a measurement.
{"material": "amorphous Fe₇₆B₁₂Co₁₂", "nominal_atomic_percent": {"B": 12.0, "Co": 12.0, "Fe": 76.0}, "how_its_cells_were_made": "The learned potential PET-OMat-S 1.0 cooled 4 melts of about 100 atoms (starting temperature 2600 to 2900 K) at 72 to 80 K/ps, with its pressure corrected to DFT's, to 45% of their starting temperature, and then to 300 K in a few ps. VASP, in r²SCAN at one k-point, with collinear spin from a ferromagnetic start, then relaxed each glass's atoms and volume at 0 K. So fast a quench leaves more disorder than a real glass has, and the composition may really crystallise or unmix.", "cell": "Number 1 of 4. One cell's values scatter about the glass's.", "atoms_in_the_cell": {"B": 12, "Co": 12, "Fe": 76}, "structure": {"method": "A learned potential's quench, relaxed in r²SCAN by VASP.", "cubic_cell_side_angstrom": 10.354, "positions_angstrom": {"B": [[0.42, 3.11, 3.12], [8.73, 6.74, 3.8], [6.21, 5.92, 7.03], [3.39, 8.39, 5.96], [5.76, 2.99, 0.27], [7.54, 3.54, 4.03], [9.58, 0.75, 10.15], [2.05, 4.89, 7.72], [6.67, 9.17, 6.52], [5.39, 8.06, 1.99], [6.33, 4.69, 8.23], [1.18, 7.97, 1.75]], "Co": [[9.23, 6.37, 5.84], [4.69, 6.12, 2.78], [8.45, 6.71, 9.91], [6.85, 9.89, 4.62], [2.24, 8.59, 0.21], [4.7, 4.99, 10.27], [8.9, 3.69, 5.97], [7.16, 4.51, 10.04], [8.21, 0.15, 8.73], [3.65, 4.05, 1.82], [3.67, 2.81, 10.05], [2.74, 0.77, 10.24]], "Fe": [[6.91, 1.89, 5.12], [6.53, 6.35, 1.21], [5.23, 3.53, 3.99], [3.3, 8.3, 2.4], [2.82, 6.65, 6.91], [4.83, 0.88, 4.15], [7.88, 7.84, 7.79], [7.04, 7.18, 5.43], [7.15, 1.75, 2.64], [9.8, 1.82, 1.65], [8.49, 0.42, 6.17], [2.98, 4.16, 5.8], [2.39, 2.64, 7.89], [0.41, 0.08, 5.34], [2.87, 6.89, 4.41], [4.69, 1.87, 1.81], [5.55, 2.9, 8.61], [9.89, 9.16, 7.27], [1.85, 4.37, 9.8], [4.69, 10.01, 6.3], [2.01, 4.63, 3.55], [4.68, 2.52, 6.25], [3.64, 8.69, 8.54], [6.89, 8.53, 0.32], [5.0, 8.29, 4.31], [9.52, 8.77, 9.77], [9.08, 8.52, 4.86], [9.21, 2.15, 4.21], [2.82, 6.4, 9.26], [5.14, 7.63, 6.88], [4.25, 4.81, 7.78], [9.35, 8.22, 1.94], [4.47, 7.33, 0.33], [1.09, 7.95, 5.75], [0.12, 1.51, 7.24], [0.53, 6.64, 3.25], [2.63, 1.37, 5.86], [4.12, 0.85, 8.32], [2.96, 0.25, 2.24], [0.87, 2.97, 5.29], [8.19, 10.33, 1.04], [1.92, 2.46, 1.53], [0.57, 4.51, 1.59], [0.45, 6.65, 0.29], [0.9, 0.1, 9.02], [6.45, 1.06, 7.34], [8.26, 5.32, 7.84], [2.12, 9.82, 7.03], [0.61, 10.14, 1.21], [6.59, 4.06, 6.18], [8.93, 10.35, 3.33], [6.08, 6.68, 9.01], [7.94, 2.32, 0.12], [8.79, 5.94, 1.83], [9.53, 4.46, 9.98], [6.09, 0.91, 10.19], [0.88, 9.05, 3.43], [6.22, 4.05, 1.93], [3.08, 2.47, 3.77], [0.5, 2.35, 9.79], [0.19, 3.87, 7.72], [2.84, 9.73, 4.52], [7.02, 5.49, 3.74], [9.64, 4.71, 3.99], [8.58, 3.69, 2.13], [0.98, 5.44, 5.74], [5.93, 10.04, 2.32], [2.55, 6.16, 1.5], [0.23, 6.19, 8.09], [4.48, 9.66, 0.4], [8.23, 2.78, 8.1], [1.29, 8.14, 8.53], [5.95, 9.32, 8.57], [4.91, 5.65, 5.3], [7.21, 8.01, 3.0], [1.05, 1.14, 3.4]]}}, "density": {"method": "The volume that VASP's r²SCAN gave after the learned potential's quench.", "known_error": "Against 31 measured amorphous metals it was 3% high on average, and its root-mean-square error in a change was 9%.", "g_per_cm3": 7.6}}